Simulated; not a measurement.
{"formula": "Pb2Bi2Se5", "space_group": "P-3m1", "property": "Seebeck coefficient against doping and temperature", "of": {"carriers": "electrons"}, "method": {"name": "Boltzmann equation at a constant relaxation time, on r²SCAN's bands with spin–orbit coupling and without rVV10", "program": "The DFT code and BoltzTraP2 26.3.1", "known_error": "In our tests on 18 doped crystals with gaps under 1 eV in r²SCAN, it missed 76 measured coefficients by 24 μV/K in the median, and nine in ten by under 100. Our checks add no k-points between the lines that a note describes, so a value can occasionally be off by several times what they show, above all where many bands cross near an edge, as in a supercell."}, "notes": ["Each mass is that of one parabolic band with as many electrons and the same conductivity or Seebeck coefficient. Those are of the electrons alone, and count the undoped crystal's own among them.", "While one sign of carrier conducts, the coefficient depends on how the relaxation time changes with energy, and not on its length. The second set of values has scattering in proportion to the density of states, which in doped crystals missed measurements by more, nearly always falling short, and sometimes had the wrong sign.", "Doping only moves the Fermi level in the static crystal's bands, which is crude at 10²¹ per cm³. Phonon drag and polarons are left out, and whether the crystal can be so doped or so heated isn't calculated.", "The remaining notes are on the crystal's structure and ground state.", "The ground state's two gaps alone don't show whether spin–orbit coupling has inverted the bands.", "Without spin–orbit coupling, the gap in r²SCAN+rVV10 of a compound of Pb, Bi or Po can be far wider than the real one, as it is in PbTe and Bi₂Te₃.", "With spin–orbit coupling a gap in r²SCAN+rVV10 is usually too narrow, unless the bands are inverted, so it needn't be nearer the real one than the gap without."], "caution": "Some of these results are doubtful; see the notes after them.", "structure": {"cell": {"a": 4.223, "c": 16.877}, "sites": [["Pb", "2d", "1/3", "2/3", 0.1089], ["Bi", "2c", 0, 0, 0.3298], ["Se", "1a", 0, 0, 0], ["Se", "2d", "1/3", "2/3", 0.4186], ["Se", "2d", "1/3", "2/3", 0.7833]], "relaxed_in": "r²SCAN+rVV10", "starting_structure": "a calculated one from the Materials Project"}, "values": {"net_doping_per_cm3": [1e+18, 1e+19, 1e+20, 1e+21], "seebeck_coefficient_microvolt_per_K": {"300 K": [-257, -112, -43, null], "600 K": [-26, -167, -86, null], "900 K": [50, -26, -126, null]}, "seebeck_coefficient_with_scattering_by_density_of_states_microvolt_per_K": {"300 K": [-182, -35, -16, null], "600 K": [-142, -97, -27, null], "900 K": [-101, -96, -46, null]}, "seebeck_coefficient_by_axis_microvolt_per_K": {"a": {"300 K": [-260, -116, -45, null], "600 K": [-66, -179, -88, null], "900 K": [0, -67, -126, null]}, "c": {"300 K": [-236, -77, 63, null], "600 K": [229, -38, -4, null], "900 K": [338, 284, -114, null]}}, "conductivity_over_relaxation_time_1e18_per_ohm_m_s": {"300 K": [0.16, 1.2, 5.3, null], "600 K": [0.46, 0.97, 5.2, null], "900 K": [1.6, 1.7, 5.0, null]}, "conductivity_over_relaxation_time_by_axis_1e18_per_ohm_m_s": {"a": {"300 K": [0.21, 1.6, 7.8, null], "600 K": [0.6, 1.3, 7.6, null], "900 K": [2.1, 2.3, 7.3, null]}, "c": {"300 K": [0.058, 0.37, 0.26, null], "600 K": [0.19, 0.24, 0.35, null], "900 K": [0.72, 0.6, 0.53, null]}}, "undoped_seebeck_coefficient_microvolt_per_K": {"300 K": -83, "600 K": 28, "900 K": 59}, "undoped_seebeck_coefficient_with_scattering_by_density_of_states_microvolt_per_K": {"300 K": -205, "600 K": -140, "900 K": -101}, "undoped_seebeck_coefficient_by_axis_microvolt_per_K": {"a": {"300 K": -97, "600 K": -17, "900 K": 9}, "c": {"300 K": 6, "600 K": 282, "900 K": 342}}, "undoped_conductivity_over_relaxation_time_1e18_per_ohm_m_s": {"300 K": 0.023, "600 K": 0.44, "900 K": 1.6}, "undoped_conductivity_over_relaxation_time_by_axis_1e18_per_ohm_m_s": {"a": {"300 K": 0.029, "600 K": 0.56, "900 K": 2.1}, "c": {"300 K": 0.0093, "600 K": 0.2, "900 K": 0.74}}, "undoped_carriers_of_each_sign_per_cm3": {"300 K": 8.8e+16, "600 K": 2.7e+18, "900 K": 1.4e+19}, "fermi_level_above_the_conduction_band_bottom_eV": {"300 K": [-0.01, 0.08, 0.24, null], "600 K": [-0.03, 0.04, 0.23, null], "900 K": [0.0, 0.02, 0.2, null]}, "conductivity_mass_in_electron_masses": {"300 K": [0.18, 0.24, 0.53, null], "600 K": [0.29, 0.32, 0.55, null], "900 K": [0.42, 0.43, 0.57, null]}, "seebeck_mass_in_electron_masses": {"300 K": [0.16, 0.19, 0.31, null], "600 K": [0.22, 0.23, 0.32, null], "900 K": [0.28, 0.29, 0.37, null]}, "highest_power_factor_over_relaxation_time_1e10_W_per_m_K2_s": {"300 K": 1.5, "600 K": 9.7, "900 K": 26}, "doping_at_that_power_factor_per_cm3": {"300 K": 7e+18, "600 K": 4e+20, "900 K": 5e+20}, "seebeck_coefficient_at_that_power_factor_microvolt_per_K": {"300 K": -129, "600 K": -75, "900 K": -112}, "with_a_coefficient_of_at_least_100_microvolt_per_K": {"highest_power_factor_over_relaxation_time_1e10_W_per_m_K2_s": {"600 K": 4.0}, "doping_at_that_power_factor_per_cm3": {"600 K": 4e+19}, "seebeck_coefficient_at_that_power_factor_microvolt_per_K": {"600 K": -118}}, "gap_of_these_bands_eV": 0.17}, "ground_state": {"method": "r²SCAN+rVV10", "program": "dft", "energy_above_hull_meV_per_atom": 3, "magnetic_order": "none"}, "notes_on_the_results": {"notes": ["The undoped crystal's own electrons and holes change the coefficient by 10 μV/K or more up to 10¹⁹ per cm³ at 600 K and up to 10¹⁹ at 900 K, and the second set's often at heavier doping and lower temperature too. Those values, of which some even have their sign reversed, hang on the gap, and on giving electrons and holes the same relaxation time. r²SCAN usually makes a gap too narrow. HSE06 gives these bands a gap of 0.30 eV.", "The bands have a gap of 0.17 eV, against a gap of 0.76 eV without spin–orbit coupling.", "The sums count the calculated bands' states within 1.2 eV of the band edges, with BoltzTraP2's limit on the Fermi function's argument (fd._FD_XMAX) set to 60. For the second set, our script finds the mean squared velocity at each energy in bins of 0.005 meV, on up to eight randomly shifted k-meshes.", "BoltzTraP2 interpolated the bands from 1,475 k-points that symmetry leaves distinct, and misses further points near the edges by about 1 meV. The crystal's lattice planes lie up to 16.9 Å apart, so each k-point near a band edge was put on a line of 16 across the zone, at right angles to those planes. As a check, the sums were repeated with lines of half as many, and with a Fourier series that is smoother from one line to the next, and on a coarser mesh of the interpolated bands, each time with other random shifts. That changes the given tables of Seebeck coefficients and conductivities by 1% or less, with a coefficient's size taken as at least 86 μV/K and at most 500.", "The undoped values hang on the gap, and the coefficient above all on the assumption that electrons and holes have the same relaxation time. At 600 and 900 K the two sets disagree even in its sign, so the bands alone don't settle it. At 300 K they hold only for a perfect crystal, since a real one's defects can outnumber so few carriers.", "A null Seebeck coefficient at one doping is where the Fermi level would lie over 0.5 eV beyond the gap, which wasn't calculated.", "The values without an axis are for grains of all orientations side by side. It can conduct under 5% as well along c as it does at best, so the coefficient there is of little use, and a few carriers of the other sign can set it.", "The highest power factor is sought among the dopings of 10¹⁷ to 10²¹ per cm³ that give the coefficient the carriers' own sign, and leave the Fermi level within 0.5 eV of the gap. At 600 and 900 K it is still rising at one of those limits. At 600 K its coefficient is under 100 μV/K in size, so the carriers' own conduction of heat would leave a poor thermoelectric."]}, "run_times": {"this_property": ["r²SCAN single point, 2 runs (9 atoms): 4 s (36 k-points) and 9 s (225 k-points) on 4 vCPUs.", "r²SCAN single point with band energies, 2 runs (9 atoms, 144 k-points): 18 s (bands at 5 k-points) and 26 s (bands at 95 k-points) on 4 vCPUs (Intel Xeon).", "r²SCAN+SOC single point with band energies, 4 runs (9 atoms, 98 k-points): from 10 s (bands at 3 k-points) to 25 s (bands at 78 k-points) on 16 vCPUs, summing to 73 s.", "r²SCAN+SOC single point with band energies, 6 runs (9 atoms, 98 k-points): from 44 s (bands at 223 k-points) to 3.3 min (bands at 222 k-points) on 16 vCPUs (Intel Xeon), summing to 8.0 min.", "BoltzTraP2, band interpolation and Boltzmann transport, 4 runs (9 atoms, 7 bands): from 32 s (743 irreducible k-points) to 64 s (1,475 irreducible k-points) on 4 vCPUs (Intel Xeon), summing to 3.1 min.", "Together these used 2.7 vCPU-hours."]}}